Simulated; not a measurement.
{"formula": "NaLiMoBr6", "space_group": "P-31c", "property": "refractive index and optical absorption", "method": {"name": "r²SCAN+U+rVV10 by independent particles, moved to HSE06's gap, without excitons, local fields, phonons or spin–orbit coupling", "program": "dft", "known_error": "We have no test on magnets, and in our tests on 54 other crystals with direct gaps over 1.2 eV, it missed the refractive index measured below the gap by 3% on average."}, "notes": ["The onsets share the error of HSE06's gap. In our one test on a magnet of a 4d or 5d metal HSE06's gap was about 2 eV wider than the measured one, and in 44 magnetic insulators of 3d metals it missed by 0.7 eV on average.", "The remaining notes are on the crystal's structure and ground state.", "r²SCAN+U+rVV10 can choose the wrong magnetic order, or give one to a crystal that really has none."], "caution": "Some of these results are doubtful; see the notes after them.", "structure": {"cell": {"a": 6.742, "c": 12.439}, "sites": [["Na", "2b", 0, 0, 0], ["Li", "2c", "1/3", "2/3", 0.25], ["Mo", "2d", "2/3", "1/3", 0.25], ["Br", "12i", 0.015, 0.3639, 0.6318]], "relaxed_in": "r²SCAN+U+rVV10 (U = 2.7 eV on Mo)", "starting_structure": "a calculated one from the Alexandria database"}, "values": {"refractive_index_at_long_wavelengths": 2.26, "electronic_permittivity": 5.11, "refractive_index_at_589_nm": 1.95, "refractive_index_at_589_nm_by_polarisation": {"across c": 1.93, "along c": 2.0}, "birefringence_at_long_wavelengths": 0.109, "birefringence_at_589_nm": 0.066, "abbe_number": null, "onset_of_direct_absorption_at_1_per_μm_eV": 1.23, "onset_above_band_gap_eV": 0.33, "onset_of_direct_absorption_at_10_per_μm_eV": 1.37, "direct_absorption_at_589_nm_per_μm": 6.0, "efficiency_of_an_ideal_solar_cell_0.5_μm_thick_by_direct_absorption_percent": 21.5}, "ground_state": {"method": "r²SCAN+U+rVV10", "program": "dft", "energy_above_hull_meV_per_atom": 56, "magnetic_order": "ferromagnetic"}, "notes_on_the_results": {"notes": ["Every transition is moved up by 0.64 eV, which makes the least direct gap 1.20 eV, as in HSE06. The band gap in HSE06 is 0.90 eV, and without phonons nothing is absorbed between the two.", "The transition across r²SCAN+U+rVV10's least direct gap, at Γ, is weak: its Kane energy 2|p|²/m is 0.28 eV, as a mean over polarisations (0.41 across c and 0.00 along c). That is summed over the 2 transitions within about 0.03 eV of the lowest. No transition at that point up to 3.0 eV higher has a mean Kane energy of 1 eV.", "The polarisations' onsets lie close together: their spread, from where one reaches 1 per μm to where all do, is 0.05 eV.", "Up to 8 eV, the mean ε₂, smoothed by 0.1 eV, has peaks of 4.3 at 1.5 eV, 4.0 at 5.0 eV and 3.7 at 6.2 eV.", "Light of 589 nm lies above the direct gap, so the index there is the real part of a complex one, which we haven't tested and which can change fast with the wavelength. The mean index rises by 0.1251 from 656 to 486 nm, for an Abbe number of 7.6, which doesn't count, since the crystal absorbs at or near those wavelengths.", "Sunlight (AM1.5G) offers 52.1 mA/cm² above the band gap of 0.90 eV, of which a film 500 nm thick on a mirror, with no reflection at its front, absorbs 38.6 by direct transitions. With only the radiative loss of a perfect absorber with that gap, a film's efficiency would be 21.5%. That is as uncertain as the absorption near the edge.", "The shift exceeds the gap that it corrects, so the strength of the absorption near the edge is uncertain. Where that absorption is strong, the index is uncertain too, even at long wavelengths. In a magnet one shift for all transitions is crude, and those within an ion's own shell, which colour many such crystals, are missing.", "The remaining notes are on the crystal's structure and ground state.", "The gap in r²SCAN+U+rVV10 may be too narrow, but a U on Mo or W can also open a gap in a crystal that is really a metal."]}, "run_times": {"this_property": ["HSE06 single point with band energies, 2 runs (18 atoms, 18 k-points, bands at 2 k-points, spin-polarised): 49 to 59 s each on 16 vCPUs (Intel Xeon).", "PBEsol+U single point, 6 runs (18 atoms, 12 k-points, spin-polarised): 13 to 30 s each on 4 vCPUs (Intel Xeon), summing to 2.3 min.", "PBEsol+U search for the lowest filling of the orbitals (18 atoms, 12 k-points, spin-polarised, light settings): 92 s on 4 vCPUs (Intel Xeon).", "r²SCAN+U+rVV10 single point with independent-particle optics (18 atoms, 96 k-points, 168 bands, k·p interpolation between the k-points, spin-polarised): 67 s on 16 vCPUs (Intel Xeon).", "r²SCAN+U+rVV10 single point with independent-particle optics (18 atoms, 96 k-points, 1 k-point for the optics, 38 empty bands, spin-polarised): 49 s on 16 vCPUs (Intel Xeon).", "Together these used 75 vCPU-minutes."]}}